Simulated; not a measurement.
{"formula": "FeIrPt2", "space_group": "Cmmm", "property": "optical response and colour of a metal", "method": {"name": "r²SCAN", "program": "dft", "known_error": "In our tests on 21 metals, its reflectance near 633 nm missed the measured one by 4 percentage points in the median, but by 19 to 28 in copper, TiN and AuAl₂, and in an earlier test by 38 in VN."}, "notes": ["The spectrum is that of independent particles, without local fields or spin–orbit coupling. The free electrons' damping isn't calculated, but taken as 0.1 eV. The transitions between bands are smeared by 0.1 eV, and their lifetimes, which would smooth peaks and dips, are left out.", "A reflectance is a flat surface's at normal incidence, and the colour is that of its mirror reflection in daylight. They and ε are means over polarisations. The film is free-standing and has that mean ε, and the sunlight is AM1.5G. The sphere is far smaller than the wavelength, and a value for a range is a mean over photon energy.", "These are the figures of the magnetic order that is given, and can change much with that order. The plasma energy and colour can be far off if the moments are false.", "The lowest plasmon is taken as the first energy at which ε₁ rises through zero with an ε₂ under 2, or under 5 if that zero is sharp.", "The remaining notes are on the crystal's structure and ground state.", "r²SCAN puts the magnetic metals Cr, Fe and Co too low in energy beside many of their compounds, so one that has been made can seem unstable, most of all where that element is among its competing phases.", "r²SCAN can give a metal moments that are too large, or that the real one lacks, and can choose the wrong order."], "structure": {"cell": {"a": 5.424, "b": 7.797, "c": 2.725}, "sites": [["Fe", "2a", 0, 0, 0], ["Ir", "2b", 0.5, 0, 0], ["Pt", "4f", 0.25, 0.25, 0.5]], "relaxed_in": "r²SCAN", "starting_structure": "a calculated one from the Alexandria database"}, "values": {"unscreened_plasma_energy_of_free_electrons_eV": 6.68, "least_unscreened_plasma_energy_over_polarisations_eV": 6.13, "polarisation_of_plasmon_and_onset": "along c", "lowest_plasmon_eV": null, "interband_onset_eV": null, "reflectance_percent": {"450 nm": 66, "550 nm": 67, "633 nm": 68, "650 nm": 68}, "permittivity_at_633_nm": {"ε1": -12, "ε2": 30}, "interband_ε2": {"0.5 eV": 101, "0.75 eV": 59, "1 eV": 42, "1.25 eV": 40, "1.5 eV": 37, "2 eV": 29, "3 eV": 15, "5 eV": 6.7}, "plasmonic_quality_−ε1/ε2_at_633_nm": 0.42, "colour_CIELAB": {"L*": 86, "a*": -1, "b*": 1, "C*": 1}, "sunlight_absorbed_by_an_opaque_piece_percent": 28, "daylight_through_a_10_nm_film_percent": 14, "width_of_hyperbolic_range_eV": 0.0, "absorption_of_a_small_sphere_in_water_um2_per_um3": {"400 to 700 nm": 11, "700 to 1350 nm": 3.2}, "mean_interband_ε2_from_800_to_2500_nm": 50}, "ground_state": {"method": "r²SCAN", "program": "dft", "energy_above_hull_meV_per_atom": 70, "magnetic_order": "ferromagnetic"}, "notes_on_the_results": {"notes": ["The free electrons' plasma energy is 6.68 eV (6.1 along a, 6.3 along b and 7.5 along c). The plasmon is given for light polarised along c, where the crystal conducts best. That polarisation's ε₁ first rises through zero at 7.16 eV, but with an ε₂ of 4.0 that is too damped to count as a plasmon. With such a loss a zero counts only if its width is under a fifth of its energy, and this one's width is 5.50 eV. That polarisation has no plasmon up to 24 eV.", "For light polarised along c, the ε₂ of the transitions between bands is already over 1 at 0.3 eV, the lowest energy that is looked at, so no onset is given.", "At 633 nm, depending on the polarisation, it reflects 72% along a, 62% along b and 70% along c, a contrast of 10 points.", "The absorption of a small sphere of it in water has no strong, clear peak between 0.5 and 5 eV, but rises to 79 μm² per μm³ by 5 eV. The sphere's plasmon needs ε₁ near −3.5 and a small ε₂.", "From 7.10 eV to 7.16 eV, ε₁ is negative for one polarisation and positive for another. But to count as hyperbolic it has to be larger in size than ε₂ in both, and no such range is 0.05 eV wide. Within that stretch it comes nearest at 7.12 eV, where ε is 0.03 + 4.1i along a, 0.06 + 3.9i along b and −0.06 + 3.9i along c."]}, "run_times": {"this_property": ["r²SCAN single point with independent-particle optics (4 atoms, 3,456 k-points, 78 bands, k·p interpolation between the k-points, spin-polarised): 74 s on 16 vCPUs (AMD EPYC)."]}}